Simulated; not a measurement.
{"material": "amorphous SiO₂/largely crystalline HfO₂ with an oxide layer of 75% Dy and 25% Nb", "family": "dipole layers between amorphous silica and largely crystalline hafnia", "design": {"dopant": "Dy", "codopant": "Nb", "share": 25}, "added_cations_1e14_per_cm2": {"Dy": 5.44, "Nb": 1.81}, "method": "Learned potentials made this structure. NEP89 quenched the two films, and PET-MAD relaxed them, and then, with every mass set to 25 u, melted the middle of the stack at 5000 K, held it at 3200 K for 4.5 ps, cooled it to 1400 K in 9 ps and then to 100 K, and relaxed it. r²SCAN in our DFT code at 500 eV (PAW, Γ point, dipole correction) then relaxed it for up to 12 steps, towards 0.12 eV/Å. Atoms tagged 0 stayed where the potentials put them, and those tagged 2 moved as one body. The undoped stacks' and crystalline oxides' values were calculated beforehand in our DFT code, with the same PAW files. A threshold shift is the vacuum step of a blank, which is the same stack with a layer of HfO₂, less this stack's. The learned potential is poor for open 4f shells, so it melted Y in place of Dy, and only the DFT relaxation tells the two apart. There Dy is trivalent, with its 4f electrons held in the core, so their levels are left out of the gap.", "check_against_measurements": "This method missed its check: for six elements, differences between mean shifts were 0.32 V off, where 0.25 was allowed and predicting no change gives 0.44. That supports a large change's direction, and not its size. The other quantities are unchecked. Measured with Dy alone, in other stacks: about −0.25 V from a 1 nm cap, of which an unknown share reached the interface (Van Elshocht et al., Journal of Vacuum Science and Technology B 27, 209, 2009). No measured shift was compared for Nb.", "limits": "There is no silicon channel, gate metal or fixed charge, and the layer was put at the interface by hand. The potentials have no explicit long-range electrostatics. PET-MAD's energies favour large dipoles more than r²SCAN's do, so it probably exaggerates differences between layers. The slab's free faces can set its gap. The melt's height is fixed by an assumed volume for each oxide, which the added thickness mostly repeats.", "note": "This is one small glass. Its step scatters from glass to glass by 0.6 to 1.2 V, depending on the layer, so only the mean of many is a prediction. A state's shares are as our DFT code divides it among the atoms, and another division would give other shares.", "caution": "Some of these results are doubtful; see the notes after them.", "zero_of_the_shifts": "The blank only adds HfO₂ to HfO₂, which should shift nothing, yet its vacuum step lies 0.26 ± 0.05 V from that of the stack with no layer, for an unknown cause. So the zero of these shifts is unsure by about that much, and those from the blank were mostly more negative than the measured ones.", "threshold_shift_of_all_cells_V": {"mean": -0.32, "standard_error": 0.066, "cells": 128, "mean_from_the_stack_with_no_layer": -0.056}, "r2SCAN": {"vacuum_step_hafnia_less_silica_eV": -2.03, "slab_gap_eV": 2.887, "highest_filled_state_shares": {"O": 0.95, "Si": 0.04, "Hf": 0.0, "Dy": 0.01, "Nb": 0.0}, "lowest_empty_state_shares": {"O": 0.32, "Si": 0.01, "Hf": 0.03, "Dy": 0.0, "Nb": 0.63}, "threshold_shift_V": 0.355, "largest_force_left_eV_per_angstrom": 0.095, "dopants": {"Dy": {"effective_coordination_number": 5.1, "oxygen_bond_angstrom": 2.25, "share_of_its_oxygens_on_Si": 0.42, "share_of_its_oxygens_on_Hf": 0.71}, "Nb": {"effective_coordination_number": 4.35, "oxygen_bond_angstrom": 1.913, "share_of_its_oxygens_on_Si": 0.5, "share_of_its_oxygens_on_Hf": 0.38}}, "Si_O_Si_bridges": 42, "oxygens_on_one_Si": 13, "O_O_bonds": 0}, "structure_from_the_learned_potentials": {"cell_angstrom": [10.5, 10.5, 30.0], "elements": "O O O Si O O O Si Si Si O O O O Si O O O O O O O O O O Si Si O O O Si Si O Si O O Si O O O Si Si Si O Si O O Si O O O O O O O O Si O Si O O Si Si O Si O Si Si O Si O O O Hf O O Hf O O Hf O O O Hf O O Hf Hf Hf O O Hf Hf O O O Hf Hf O O O O O O O Hf O Hf Hf Hf O O O O O O O Hf O O Hf O O Hf O Hf O O O Hf Hf O Hf O O O O O O O O Hf Hf O O O Dy Dy O O O Dy Dy O Dy O O O Nb Nb Dy O O O O O", "tags": "1001110110101101100000101001101011100010000010100111001000101100001101112212211111121222211122112122221221111212122211112211211111112121122221211111111111111111111111", "positions_angstrom": [[9.803, 8.604, 13.704], [8.244, 7.063, 5.419], [1.873, 1.411, 7.238], [2.625, 2.335, 14.532], [0.572, 2.522, 10.855], [2.335, 6.282, 10.427], [1.326, 9.439, 7.507], [6.189, 5.316, 10.82], [9.814, 2.682, 9.857], [7.905, 9.722, 8.715], [3.248, 0.842, 14.725], [9.821, 8.393, 6.697], [6.539, 8.475, 12.196], [1.907, 2.814, 13.131], [4.308, 3.884, 6.628], [3.671, 3.626, 14.686], [5.157, 6.537, 11.156], [9.495, 9.501, 9.044], [7.973, 9.884, 5.504], [5.726, 4.216, 5.904], [7.394, 2.097, 5.772], [3.8, 10.243, 7.733], [9.266, 5.466, 13.603], [7.485, 3.846, 7.821], [7.275, 5.688, 9.666], [7.238, 3.66, 6.208], [0.405, 1.994, 6.988], [2.607, 0.96, 11.638], [4.378, 5.72, 16.366], [1.698, 5.361, 7.974], [6.171, 9.777, 11.346], [2.68, 9.256, 8.355], [3.0, 3.524, 10.79], [3.029, 9.964, 11.247], [8.538, 1.904, 10.507], [7.784, 0.582, 7.834], [1.443, 4.853, 6.444], [3.001, 4.612, 5.933], [10.023, 8.075, 18.844], [8.394, 4.509, 5.429], [8.338, 4.94, 8.679], [3.43, 1.327, 7.628], [1.965, 6.646, 8.914], [0.536, 7.417, 8.97], [9.562, 10.202, 13.88], [4.382, 4.26, 8.231], [9.401, 4.234, 9.681], [0.031, 8.687, 8.1], [7.431, 8.528, 7.676], [2.288, 9.653, 9.864], [6.618, 0.696, 12.014], [5.499, 3.872, 10.48], [0.649, 3.451, 6.351], [0.347, 5.81, 5.64], [6.973, 9.707, 9.968], [4.195, 2.248, 6.54], [9.213, 5.822, 5.956], [9.158, 5.789, 7.582], [4.7, 4.208, 15.792], [9.852, 1.128, 6.108], [4.609, 9.86, 11.038], [2.021, 2.457, 11.557], [8.248, 0.815, 6.28], [3.086, 7.684, 8.295], [8.273, 8.459, 6.261], [10.147, 2.132, 8.383], [6.028, 6.986, 12.719], [4.165, 3.413, 9.633], [3.798, 1.894, 9.1], [8.012, 1.51, 11.987], [2.581, 8.892, 12.379], [4.705, 6.916, 13.598], [9.174, 1.109, 22.305], [5.25, 9.945, 23.006], [9.577, 5.435, 19.405], [3.976, 2.803, 24.203], [5.449, 6.266, 22.693], [4.573, 6.122, 20.342], [9.628, 7.896, 21.75], [2.876, 4.888, 20.379], [8.439, 5.65, 15.974], [4.53, 3.177, 17.061], [2.613, 2.826, 20.058], [2.87, 7.828, 23.95], [1.494, 2.512, 15.715], [1.082, 4.479, 22.51], [5.343, 2.733, 22.663], [7.803, 1.066, 23.841], [0.412, 6.475, 22.493], [10.44, 10.28, 20.224], [7.172, 7.208, 14.097], [2.457, 6.785, 16.692], [2.629, 4.482, 23.812], [3.43, 9.783, 24.398], [9.017, 4.125, 22.094], [7.248, 6.912, 21.57], [0.011, 2.677, 22.77], [3.624, 1.047, 20.09], [6.049, 8.214, 23.495], [6.898, 6.053, 24.19], [3.836, 4.386, 22.167], [6.364, 4.451, 22.286], [9.07, 8.094, 16.274], [8.764, 9.587, 23.803], [1.175, 8.424, 23.04], [10.112, 1.595, 16.063], [10.369, 10.492, 17.451], [6.611, 0.397, 20.287], [8.558, 3.991, 20.172], [8.024, 7.688, 23.364], [6.234, 9.62, 16.334], [9.172, 2.736, 24.323], [2.654, 0.754, 18.252], [1.498, 2.812, 24.375], [1.6, 6.237, 24.254], [1.154, 0.82, 22.835], [5.257, 2.227, 20.592], [9.427, 6.444, 17.667], [2.448, 9.733, 20.272], [6.975, 4.414, 18.852], [10.261, 9.916, 22.242], [3.903, 7.856, 22.292], [1.912, 6.494, 21.06], [9.579, 1.253, 19.084], [6.187, 0.123, 24.581], [8.33, 8.117, 20.102], [7.651, 9.5, 21.383], [5.312, 0.738, 18.644], [8.25, 1.392, 17.248], [3.576, 8.05, 20.186], [1.178, 9.364, 18.636], [0.667, 6.065, 16.814], [7.936, 4.379, 23.688], [4.693, 8.19, 18.491], [6.467, 1.004, 22.276], [10.171, 2.691, 20.443], [7.948, 9.946, 18.965], [6.697, 2.818, 24.171], [9.328, 6.112, 23.701], [3.853, 1.006, 22.327], [4.054, 6.094, 24.212], [8.029, 9.76, 16.894], [2.729, 1.202, 23.974], [0.008, 2.568, 17.831], [7.804, 2.87, 12.867], [2.791, 5.027, 18.405], [2.201, 2.975, 17.817], [2.952, 6.664, 12.447], [2.381, 8.926, 16.635], [7.529, 7.215, 18.481], [2.191, 7.638, 18.706], [6.467, 2.563, 17.894], [4.327, 9.973, 17.141], [7.794, 2.043, 19.736], [5.648, 6.173, 18.346], [8.615, 0.152, 15.109], [0.446, 0.353, 14.466], [6.834, 5.461, 12.372], [8.861, 7.054, 14.611], [7.974, 4.18, 14.255], [2.063, 9.377, 14.475], [4.982, 9.77, 20.822], [9.059, 3.088, 15.175], [6.27, 4.056, 15.285], [2.182, 7.146, 14.685], [9.142, 0.484, 12.55]]}, "structure_after_r2SCAN": {"cell_angstrom": [10.5, 10.5, 30.0], "elements": "O O O Si O O O Si Si Si O O O O Si O O O O O O O O O O Si Si O O O Si Si O Si O O Si O O O Si Si Si O Si O O Si O O O O O O O O Si O Si O O Si Si O Si O Si Si O Si O O O Hf O O Hf O O Hf O O O Hf O O Hf Hf Hf O O Hf Hf O O O Hf Hf O O O O O O O Hf O Hf Hf Hf O O O O O O O Hf O O Hf O O Hf O Hf O O O Hf Hf O Hf O O O O O O O O Hf Hf O O O Dy Dy O O O Dy Dy O Dy O O O Nb Nb Dy O O O O O", "tags": "1001110110101101100000101001101011100010000010100111001000101100001101112212211111121222211122112122221221111212122211112211211111112121122221211111111111111111111111", "positions_angstrom": [[10.075, 8.832, 13.676], [8.244, 7.063, 5.419], [1.873, 1.411, 7.238], [2.729, 2.539, 14.456], [0.528, 2.567, 10.868], [2.361, 6.298, 10.427], [1.326, 9.439, 7.507], [6.198, 5.344, 10.795], [9.802, 2.72, 9.833], [7.905, 9.722, 8.715], [3.346, 1.046, 14.73], [9.821, 8.393, 6.697], [6.248, 8.628, 12.208], [1.96, 2.948, 13.073], [4.308, 3.884, 6.628], [3.776, 3.841, 14.508], [5.189, 6.58, 11.13], [9.495, 9.501, 9.044], [7.973, 9.884, 5.504], [5.726, 4.216, 5.904], [7.394, 2.097, 5.772], [3.8, 10.243, 7.733], [9.37, 5.652, 13.485], [7.485, 3.846, 7.821], [7.273, 5.708, 9.638], [7.238, 3.66, 6.208], [0.405, 1.994, 6.988], [2.491, 0.977, 11.664], [4.435, 5.958, 16.237], [1.698, 5.361, 7.974], [6.134, 9.932, 11.309], [2.68, 9.256, 8.355], [2.976, 3.536, 10.732], [3.081, 10.064, 11.181], [8.477, 1.995, 10.435], [7.784, 0.582, 7.834], [1.443, 4.853, 6.444], [3.001, 4.612, 5.933], [10.033, 8.358, 18.696], [8.394, 4.509, 5.429], [8.338, 4.94, 8.679], [3.43, 1.327, 7.628], [1.965, 6.646, 8.914], [0.536, 7.417, 8.97], [9.704, 10.422, 13.763], [4.382, 4.26, 8.231], [9.428, 4.279, 9.67], [0.031, 8.687, 8.1], [7.431, 8.528, 7.676], [2.282, 9.666, 9.86], [6.636, 0.804, 12.026], [5.487, 3.901, 10.492], [0.649, 3.451, 6.351], [0.347, 5.81, 5.64], [7.046, 9.716, 10.02], [4.195, 2.248, 6.54], [9.213, 5.822, 5.956], [9.158, 5.789, 7.582], [4.764, 4.463, 15.639], [9.852, 1.128, 6.108], [4.632, 10.2, 10.838], [1.992, 2.509, 11.525], [8.248, 0.815, 6.28], [3.086, 7.684, 8.295], [8.273, 8.459, 6.261], [10.147, 2.132, 8.383], [6.063, 7.05, 12.666], [4.169, 3.417, 9.622], [3.798, 1.894, 9.1], [8.025, 1.619, 11.938], [2.85, 8.954, 12.339], [4.83, 6.759, 13.621], [9.167, 1.446, 22.137], [5.244, 10.283, 22.837], [9.618, 5.693, 19.246], [3.97, 3.14, 24.035], [5.443, 6.604, 22.525], [4.587, 6.46, 20.156], [9.62, 8.238, 21.584], [2.888, 5.247, 20.219], [8.498, 5.888, 15.818], [4.522, 3.433, 16.904], [2.653, 3.18, 19.9], [2.863, 8.166, 23.781], [1.591, 2.775, 15.608], [1.075, 4.816, 22.342], [5.337, 3.07, 22.495], [7.797, 1.404, 23.673], [0.406, 6.813, 22.325], [10.446, 10.581, 20.063], [7.35, 7.425, 13.862], [2.507, 7.057, 16.624], [2.623, 4.819, 23.644], [3.424, 10.121, 24.23], [9.006, 4.451, 21.925], [7.245, 7.243, 21.4], [0.005, 3.014, 22.602], [3.642, 1.384, 19.907], [6.042, 8.552, 23.326], [6.892, 6.391, 24.022], [3.829, 4.724, 21.999], [6.358, 4.789, 22.118], [9.011, 8.346, 16.128], [8.757, 9.925, 23.635], [1.169, 8.761, 22.872], [10.212, 1.852, 15.91], [10.403, 10.762, 17.294], [6.618, 0.746, 20.109], [8.55, 4.29, 20.008], [8.018, 8.025, 23.196], [6.254, 10.074, 16.151], [9.166, 3.073, 24.154], [2.677, 1.111, 18.088], [1.492, 3.149, 24.207], [1.594, 6.575, 24.086], [1.147, 1.158, 22.666], [5.278, 2.553, 20.431], [9.425, 6.73, 17.541], [2.472, 10.064, 20.088], [6.999, 4.712, 18.637], [10.254, 10.254, 22.073], [3.897, 8.194, 22.123], [1.911, 6.818, 20.915], [9.602, 1.559, 18.908], [6.181, 0.46, 24.412], [8.329, 8.461, 19.945], [7.651, 9.841, 21.229], [5.324, 1.082, 18.468], [8.325, 1.685, 17.064], [3.648, 8.418, 19.992], [1.182, 9.646, 18.489], [0.668, 6.443, 16.66], [7.929, 4.717, 23.52], [4.694, 8.519, 18.258], [6.46, 1.342, 22.108], [10.161, 3.001, 20.279], [7.953, 10.265, 18.796], [6.691, 3.156, 24.003], [9.322, 6.45, 23.532], [3.847, 1.344, 22.159], [4.048, 6.432, 24.044], [8.04, 10.071, 16.725], [2.722, 1.54, 23.805], [0.07, 2.844, 17.676], [7.867, 2.989, 12.815], [2.789, 5.387, 18.228], [2.236, 3.302, 17.681], [3.044, 6.724, 12.447], [2.391, 9.198, 16.491], [7.54, 7.505, 18.35], [2.214, 7.943, 18.593], [6.522, 2.86, 17.64], [4.293, 10.404, 16.879], [7.807, 2.362, 19.52], [5.662, 6.466, 18.174], [8.732, 0.384, 14.96], [0.561, 0.654, 14.304], [6.906, 5.525, 12.317], [9.005, 7.266, 14.48], [8.051, 4.393, 14.112], [2.079, 9.551, 14.329], [4.996, 10.101, 20.642], [9.168, 3.345, 15.034], [6.36, 4.256, 15.229], [2.269, 7.344, 14.59], [9.196, 0.584, 12.404]]}, "notes_on_the_results": {"known_limit": "Where our DFT code holds a lanthanide's 4f shell in the core, it uses pslibrary's PAW files with an added f projector. That projector was set by agreement with VASP, so a repeat in VASP isn't wholly independent. "}, "run_times": ["melt and quench of 2 cells with the learned potential PET-MAD, 64 runs (166 atoms): 2,020 to 5,031 s each on 4 vCPUs (AMD EPYC, Intel Xeon).", "r²SCAN relaxation in our DFT code, 128 runs (166 atoms): 117 to 952 s each on 16 vCPUs (AMD EPYC, Intel Xeon).", "HSE06 single point in our DFT code, 4 runs (166 atoms): 514 to 1,185 s each on 16 vCPUs (AMD EPYC, Intel Xeon)."]}